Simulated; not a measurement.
{"formula": "La3CuGeSe7", "space_group": "P6_3", "property": "point defect", "of": {"defect": "La vacancy"}, "method": {"name": "r²SCAN+rVV10 supercell at one k-point, searched from several starting structures in PBEsol, corrected for its size, and set against HSE06's band edges", "program": "VASP 6.6.1, with our DFT code for the band edges and the permittivity, and pydefect 0.10.1 for the correction", "known_error": "This sort of defect wasn't checked systematically, but donors' levels deeper than 0.1 eV were 0.4 eV from measured ones on average, and anion vacancies' 0.6 eV, and localised holes were up to 0.8 eV too deep; formation energies were 0.5 eV off for Schottky and Frenkel pairs, nearly all in halides, and a like calculation of neutral oxygen vacancies was 0.8 eV off."}, "notes": ["Charges from +3 to −3 were calculated, in a supercell of 48 atoms whose images lie 10.7 Å apart. There, at one mean-value k-point, away from Γ, VASP relaxed 55 defect structures with PBEsol, and then, with r²SCAN+rVV10, the best at each charge that the defect held. A relaxation stops, often at its first step in the second functional, once it is predicted to gain under 4 meV more in the first or 8 meV in the second, and that gain is counted. One that runs out of steps may have up to 50 meV left. The size correction (after Kumagai and Oba) uses a static permittivity of 15.0 to 16.9 by axis.", "The remaining notes are on the crystal's structure and ground state.", "r²SCAN+rVV10 puts Cu's and Ag's filled d levels too high, so such a compound's gap is typically 0.6 to 1.1 eV too narrow, and can close."], "caution": "Some of these results are doubtful; see the notes after them.", "structure": {"cell": {"a": 10.718, "c": 6.154}, "sites": [["La", "6c", 0.1306, 0.3562, 0], ["Cu", "2a", 0, 0, 0.0274], ["Ge", "2b", "1/3", "2/3", 0.4147], ["Se", "2b", "1/3", "2/3", 0.7924], ["Se", "6c", 0.0926, 0.2524, 0.5165], ["Se", "6c", 0.1006, 0.5797, 0.2644]], "relaxed_in": "r²SCAN+rVV10", "starting_structure": "a measured one from the Crystallography Open Database"}, "values": {"host_band_gap_eV": 2.15, "stable_charges": [1, -2, -3], "further_charges_may_be_stable": true, "transition_levels": [{"charges": "+1/-2", "above_valence_band_eV": null, "below_conduction_band_eV": null}, {"charges": "-2/-3", "above_valence_band_eV": 1.05, "below_conduction_band_eV": 1.09, "kind": "hole localised at the defect"}], "formation_energy_with_fermi_level_at_valence_band_top_eV": {"+3": 2.48, "+1": 2.26, "0": 3.32, "-1": 3.39, "-2": 3.51, "-3": 4.57}, "formation_energy_with_fermi_level_in_mid_gap_eV": 1.35, "growth_for_these_energies": {"favours_the_defect": "most", "chemical_potentials_from_elements_at_0_K_eV": {"La": -6.07}, "in_equilibrium_with": ["solid Cu₃GeSe₄ from OQMD", "solid GeSe₂ from the Materials Project", "solid LaSe₂ from the Materials Project"]}, "opposite_growth": {"chemical_potentials_from_elements_at_0_K_eV": {"La": -4.65}, "in_equilibrium_with": ["elemental Cu", "elemental Ge", "solid La₂Se₃ (structure by analogy)"], "adds_to_formation_energy_eV": 1.42}, "unpaired_electrons": {"+1": 0, "-2": 1, "-3": 0}, "capture_of_a_carrier": {"charge_before": -2, "captures": "electron", "zero_phonon_line_eV": 1.09, "relaxation_energy_eV": 0.23, "mean_phonon_energy_meV": 18, "huang_rhys_factor": 12.7, "classical_barrier_to_nonradiative_capture_eV": 0.82, "emission_peak_if_radiative_eV": 0.86, "emission_width_at_300_K_eV": 0.26}}, "ground_state": {"method": "r²SCAN+rVV10", "program": "our DFT code", "energy_above_hull_meV_per_atom": 0, "magnetic_order": "none"}, "notes_on_the_results": {"notes": ["Aligned by the mean electrostatic potential, HSE06's valence-band top lies 0.34 eV below r²SCAN+rVV10's, and its conduction-band bottom 0.27 eV above r²SCAN+rVV10's, whose gap is 1.54 eV with the supercell's settings. Unless it is said below, a deep level stays put while those edges move, so its depth changes by that edge's shift.", "The level (+1/−2) isn't settled, since if the localised hole comes out too deep, it comes out too near the valence band. The crossing (+1/−3) doesn't depend on that, and lies 0.58 eV above the valence-band top. At the level (−2/−3) the hole is localised on a single Cu (one with 3 Se neighbours). Its energy is taken from the orbital that it empties, in the distorted cell with that orbital filled, since r²SCAN would spread it out, and moves with the valence-band top from r²SCAN to HSE06. It isn't clear whether one of its orbitals shifts with a band edge from r²SCAN to HSE06, which leaves its deepest level unsettled.", "At a charge of −3, its 8 nearest Se (at first 2.98 to 3.32 Å away) move by up to 0.1 Å outwards and 0.1 Å inwards, and its nearest Cu (at first 3.35 Å away) moves by under 0.05 Å on average. At a charge of +1, one Se atom nearby moves 2.0 Å towards the site, and then has 2 Se at 2.41 to 2.44 Å. At a charge of −2 the defect has the localised hole. 49% of its orbital is on one Cu, with 29% in all on three Se nearby. The Cu's 3 bonds to Se, of 2.35 to 2.40 Å, change by between −0.06 and +0.01 Å.", "At a charge of +3 it or the atoms near it can rearrange, but the best such structure that was found misses being stable by 0.21 eV where it comes nearest: one Se atom nearby moves 1.9 Å towards the site, and then has 2 Se at 2.44 Å, and 5 atoms have between them formed 3 Se–Se bonds of 2.43 to 2.46 Å.", "At a charge of −2 the defect can capture an electron from the conduction-band bottom, which frees 1.09 eV. The atoms then move, by 3.2 amu^½ Å in mass-weighted distance, and give 0.23 eV to phonons, so the emission peaks at 0.86 eV. Of that relaxation, 0.08 eV is the correction for the cell's size, mostly for the ions' polarisation beyond it. The motion and its forces are only those within the cell. By the forces that set off that motion, the phonons' mean energy is 18 meV, and so the Huang–Rhys factor is 13. That makes the band 0.15 eV wide at half its height in the cold, and 0.26 eV at 300 K. The two states' parabolas cross 0.82 eV up, which is the classical barrier to capture without light. Any error in HSE06's gap passes into these energies. Stiff modes rule the phonons' mean energy, so the Huang–Rhys factor is a lower bound. In our tests in GaN, this method's emission peaks were 0.15 to 0.9 eV too low.", "At a charge of −1 or above, the vacancy's holes can bond the anions around it in many ways. So further starting structures brought those anions together, or moved one towards the empty site. The most promising new structures, if any, were also relaxed in r²SCAN+rVV10, and count where it finds them clearly lower. A still lower one isn't ruled out. Much of the conduction-band bottom lies on La, whose 4f levels r²SCAN+rVV10 misplaces, so the defect's levels are less sure than usual.", "These numbers aren't settled, and are only for information. Counted from the valence-band top, the runs put the level (+1/−2) at 0.42 eV.", "With the Fermi level less than 0.62 eV below the conduction-band bottom its energy is below zero, so it would form until it had pushed the Fermi level back.", "The size correction reaches 2.2 eV, so the energy at a charge of −3 is less sure. Only the nearest neighbours are listed, so longer bonds may be left out."]}, "run_times": {"this_property": ["Our DFT code, r²SCAN single point (24 atoms, 36 k-points): 44 s on 4 vCPUs (AMD EPYC).", "Our DFT code, r²SCAN single point (24 atoms, 96 k-points): 24 s on 16 vCPUs (AMD EPYC).", "Our DFT code, r²SCAN single point with band energies, 2 runs (24 atoms, 36 k-points): 26 s (bands at 18 k-points) and 40 s (bands at 38 k-points) on 16 vCPUs (AMD EPYC).", "Our DFT code, HSE06 single point with band energies (24 atoms, 36 k-points, bands at 4 k-points): 9.7 min on 32 vCPUs (AMD EPYC).", "Our DFT code, r²SCAN single point with band energies (24 atoms, 45 k-points, bands at 4 k-points): 46 s on 4 vCPUs (AMD EPYC).", "Our DFT code, r²SCAN DFPT Γ-point phonons, permittivity and Born charges with their ground state (24 atoms, 45 k-points, further k-points of its own for the field's response): 3.2 min on 16 vCPUs (AMD EPYC).", "pydefect, finite-size charge corrections, 69 runs: 2 to 3 s each on 4 vCPUs, summing to 2.4 min.", "Its runs, timed or not, include those on the perfect crystal, and any on an element, but not those behind its hull of competing phases."]}}